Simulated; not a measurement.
{"formula": "NaAuSnTe2", "space_group": "P2/c", "property": "orbital make-up of the electronic states", "method": {"name": "r²SCAN+rVV10, with Löwdin's projections of the states", "program": "our DFT code", "known_error": "In our tests on 61 crystals, our DFT code and VASP agreed within 0.05 eV on a centre and 1 point on a share nine times in ten, but another choice of orbitals often changes a share by 10 to 60% of itself, and typically moves a centre by 0.1 eV, or by 0.3 for an early metal's d and 0.7 for a metal's p."}, "notes": ["Our DFT code projects the states on free atoms' orbitals, made orthogonal by Löwdin's method, and our own script averages over energy, so counts and shares are approximate.", "A shell's centre is the mean energy of the middle 80% of its filled states, over all its element's atoms, and its marks are the means around their 10% and 90% points. Its count includes its share of the bonds, so a formally empty shell has one too.", "Energies are from the Fermi level, and states are counted down to −12 eV, or −17 for Sn 5s, Sn 5p, Te 5s and Te 5p. A shell may have gaps between its marks, so its centre is a mean and needn't be a level. Weight in a distant band can pull a mark far out, and the centre too.", "Densities of states are of both spins, and are converged to about 5%, except beside narrow peaks and in dips. Those at the Fermi level are averaged over about 0.1 eV, so beside a steep edge they take in its tail.", "The rest of the states lies in shells that aren't named, such as most elements' outer s, or in no orbital, as between the atoms. Most metals' empty p shells aren't projected on, so their neighbours' counts and shares take in part of that weight.", "These states are calculated without spin–orbit coupling, which would split Au 5d, Sn 5p and Te 5p."], "values": {"filled_shells": {"Au 5d": {"electrons_per_atom": 9.6, "centre_eV": -4.85, "lower_mark_eV": -5.9, "upper_mark_eV": -3.4}, "Sn 5s": {"electrons_per_atom": 1.8, "centre_eV": -6.72, "lower_mark_eV": -9.8, "upper_mark_eV": -1.0}, "Sn 5p": {"electrons_per_atom": 2.1, "centre_eV": null, "lower_mark_eV": null, "upper_mark_eV": -1.2}, "Te 5s": {"electrons_per_atom": 1.8, "centre_eV": -11.39, "lower_mark_eV": -12.0, "upper_mark_eV": -7.7}, "Te 5p": {"electrons_per_atom": 4.6, "centre_eV": -2.66, "lower_mark_eV": -5.6, "upper_mark_eV": -1.1}}, "states_at_the_fermi_level_per_eV_per_atom": 0.088, "mean_states_per_eV_per_atom_in_ranges_from_the_fermi_level": {"−1.5 to 0 eV": 0.38, "−0.3 to 0 eV": 0.14, "0 to 0.3 eV": 0.066, "0 to 1.5 eV": 0.25}, "shares_at_the_fermi_level_percent": {"Te 5p": 44, "Sn 5p": 24, "Sn 5s": 15, "Au 5d": 9, "Te 5s": 1, "the rest": 6}, "states_at_the_fermi_level_per_eV_per_atom_of_its_element": {"Au 5d": 0.04, "Sn 5s": 0.067, "Sn 5p": 0.1, "Te 5s": 0.003, "Te 5p": 0.098}}, "structure": {"cell": {"a": 7.726, "b": 4.909, "c": 8.781, "beta": 115.02}, "sites": [["Na", "2e", 0, 0.2891, 0.25], ["Au", "2b", 0.5, 0.5, 0], ["Sn", "2f", 0.5, 0.8395, 0.25], ["Te", "4g", 0.2174, 0.2053, 1.0084]], "relaxed_in": "r²SCAN+rVV10", "starting_structure": "a calculated one from the Alexandria database"}, "ground_state": {"method": "r²SCAN+rVV10", "program": "our DFT code", "energy_above_hull_meV_per_atom": 49, "magnetic_order": "none"}, "notes_on_the_results": {"notes": ["Part of Sn 5p lies far down, among the s bands, which pull its lower mark down to −8.8 eV, and can pull its centre too, which comes out at −3.72 eV, so neither is given as a value.", "Within 1.5 eV of the Fermi level the density of states, per eV and atom and averaged over about 0.1 eV, is highest (0.82) at −1.40 eV. Within 1.5 eV of the Fermi level it is lowest (0.061) at +0.10 eV."]}, "run_times": {"this_property": ["Our DFT code, r²SCAN+rVV10 single point with density of states (10 atoms, 175 k-points, 1,260-point k-mesh for the density of states): 1.8 min on 16 vCPUs (Intel Xeon)."]}}